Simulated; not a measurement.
{"formula": "PbCuAsS3", "space_group": "Pmn2_1", "property": "relaxed structure and ground state", "method": {"name": "BEEF-vdW", "program": "VASP 6.6.1", "in_general": "The crystal is relaxed with density functional theory in VASP, a plane-wave PAW code, using BEEF-vdW, a nonlocal van der Waals functional that was trained on molecules, solids and surfaces, with spin. DFT starts from a learned potential's guess (PET-MAD or PET-OMat) where that lies near the starting structure, and from the starting structure too where the guess goes far. A few collinear magnetic orders are tried wherever a moment survives, and the relaxation keeps the starting symmetry unless such an order lowers it. All this is at 0 K, for perfectly ordered crystals, without zero-point energy, spin–orbit coupling or a Hubbard U. VASP gives the energies, forces and stresses, and our own optimiser moves the atoms and the cell, with the stress corrected for the finite cutoff.", "caveats": ["Spin–orbit coupling, which is left out, may narrow or close this gap. In our tests on 186 insulators with lead, pooled over methods from PBE and r²SCAN to hybrids and G₀W₀, it took 0.3 eV off the gap in the median, and up to 1.4."]}, "structure": {"cell": {"a": 7.764, "b": 8.311, "c": 9.092}, "sites": [["Pb", "2a", 0, 0.0426, 0], ["Pb", "2a", 0, 0.4217, 0.3132], ["Cu", "4b", 0.2372, 0.2253, 0.7341], ["As", "2a", 0, 0.001, 0.4666], ["As", "2a", 0, 0.5646, 0.8844], ["S", "2a", 0, 0.245, 0.5841], ["S", "2a", 0, 0.7155, 0.1008], ["S", "4b", 0.2225, 0.0485, 0.3048], ["S", "4b", 0.2259, 0.3948, 0.9411]], "relaxed_in": "BEEF-vdW", "starting_structure": "a measured one from the Crystallography Open Database", "before_relaxation": {"space_group": "Pmn2_1", "cell": {"a": 7.634, "b": 8.076, "c": 8.737}, "sites": [["Pb", "2a", 0, 0.0537, 0], ["Pb", "2a", 0, 0.421, 0.3134], ["Cu", "4b", 0.2411, 0.2257, 0.7348], ["As", "2a", 0, 0.0041, 0.4646], ["As", "2a", 0, 0.5632, 0.8809], ["S", "2a", 0, 0.2515, 0.5863], ["S", "2a", 0, 0.722, 0.0997], ["S", "4b", 0.2247, 0.0587, 0.3013], ["S", "4b", 0.2294, 0.3958, 0.9507]]}}, "values": {"volume_Å3_per_atom": 24.45, "density_g_per_cm3": 5.0, "formation_energy_eV_per_atom": -0.331, "band_gap_eV": 0.88, "least_direct_gap_eV": 0.9, "magnetic_order": "none"}, "measured": ["Measured at an unlisted temperature: a = 7.634 Å, b = 8.076 Å and c = 8.737 Å (Edenharter et al., Zeitschrift für Kristallographie 131, 397, 1970; COD 9008199). The relaxed volume is 8.9% larger. In the measured cell, the relaxed fractional coordinates put every atom within 0.10 Å of its measured place."], "notes_on_the_results": {"notes": ["Relaxed PbCuAsS₃: space group Pmn2_1, 24 atoms in the primitive cell, 24.45 Å³ per atom, 5.00 g/cm³", "Neighbours: Pb1 has 5 S (1 at 2.87, 2 at 2.89 and 2 at 3.27 Å) and 2 Cu at 3.40 Å [2 more S at 3.45 Å]. Pb2 has 4 S (3 at 2.87 and 1 at 3.11 Å) [PbS₄, all to one side, with angles of 80, 86, 96 and 159°; 2 more S at 3.55 Å]. Cu has 4 S at 2.30 to 2.42 Å and 1 Pb at 3.40 Å [CuS₄ tetrahedron, angles 103 to 114°]. As1 and As2 have 3 S at 2.29 to 2.33 Å [AsS₃ trigonal pyramid]. S1 has 1 As at 2.29 Å, 2 Cu at 2.30 Å and 1 Pb at 2.87 Å. S2 has 1 As at 2.33 Å, 2 Cu at 2.42 Å and 2 Pb at 2.87 and 3.11 Å. S3 has 1 As at 2.30 Å, 1 Cu at 2.39 Å (As–S–Cu 96°) and 2 Pb at 2.89 and 3.27 Å. S4 has 1 As at 2.31 Å, 1 Cu at 2.35 Å (As–S–Cu 102°) and 1 Pb at 2.87 Å. The shortest Cu–Cu distance is 3.68 Å.", "Formation energy: −0.331 eV per atom, from fcc Pb (space group Fm-3m), fcc Cu (space group Fm-3m), grey As (space group R-3m) and orthorhombic S₈ (space group Fddd).", "Magnetism: no moments survive from a start with parallel spins.", "Band gap (BEEF-vdW): 0.88 eV, indirect, from Γ to a point near k = (0, 0.2, 0). At their nearest, the two edges' k-points lie 0.15 Å⁻¹ apart. The least direct gap is 0.90 eV, at a point near k = (0, 0.13, 0). Spin–orbit coupling, which is left out, may narrow or close this gap. In our tests on 186 insulators with lead, pooled over methods from PBE and r²SCAN to hybrids and G₀W₀, it took 0.3 eV off the gap in the median, and up to 1.4. Here k is in the reciprocal axes of the conventional cell."]}, "run_times": {"this_calculation": ["The learned potential PET-MAD, first guess at the structure, which DFT may not use (24 atoms): 19 s on 4 vCPUs (AMD EPYC).", "VASP, BEEF-vdW single point, 3 runs (24 atoms): from 82 s (8 k-points, spin-polarised, light settings) to 3.6 min (32 k-points) on 32 vCPUs, summing to 7.0 min.", "The learned potential PET-OMat, finite-difference Hessian to precondition DFT's relaxation (24 atoms): 11 s on 4 vCPUs (Intel Xeon).", "VASP, BEEF-vdW relaxation (24 atoms, 3×3×3 k-mesh, 4 steps): 5.0 min on 32 vCPUs (Intel Xeon).", "VASP, BEEF-vdW single point with band energies (24 atoms, 36 k-points, bands at 98 k-points): 8.6 min on 32 vCPUs (AMD EPYC).", "Together these used 11 vCPU-hours."]}}